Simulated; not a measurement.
{"formula": "NaLuAs2O7", "space_group": "C2", "property": "Bader charges", "method": {"name": "r²SCAN, with Bader's analysis of the density", "program": "our DFT code", "known_error": "In our tests on over 100 crystals, our DFT code's and VASP's mean charges of an element differed by 0.01 e in the median, and by about 0.3 e at most, in perchlorates, where our DFT code's match a calculation with all the electrons."}, "notes": ["A Bader charge is not an oxidation state: in a salt it's usually smaller, and in an alloy it also counts how the atoms share the space.", "Our own script averages the atoms' charges, and gives any maximum of the density on a bond between two like atoms of a non-metal or metalloid to those atoms.", "The remaining notes are on the crystal's structure and ground state.", "The gap in r²SCAN is typically 20 to 30% too narrow, by our tests."], "structure": {"cell": {"a": 7.07, "b": 9.025, "c": 4.923, "beta": 102.11}, "sites": [["Na", "2a", 0, 0, 0], ["Lu", "2a", 0, 0.6154, 0], ["As", "4c", 0.213, 0.2869, 0.4144], ["O", "2b", 0, 0.2188, 0.5], ["O", "4c", 0.1268, 0.7981, 0.2852], ["O", "4c", 0.1761, 0.4493, 0.2528], ["O", "4c", 0.2444, 0.6507, 0.7949]], "relaxed_in": "r²SCAN", "starting_structure": "a calculated one from the Open Quantum Materials Database"}, "values": {"mean_charges_e": {"Na": 0.9, "Lu": 2.3, "As": 2.88, "O": -1.28}, "mean_basin_volumes_Å3": {"Na": 8.9, "Lu": 12.1, "As": 7.6, "O": 16.8}}, "ground_state": {"method": "r²SCAN", "program": "our DFT code", "energy_above_hull_meV_per_atom": 5, "magnetic_order": "none"}, "run_times": {"this_property": ["Our DFT code, r²SCAN single point with Bader charges (11 atoms, 288 k-points): 58 s on 4 vCPUs (Intel Xeon)."]}}